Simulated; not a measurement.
{"formula": "Y5RuIn4", "space_group": "P4/mmm", "property": "relaxed structure and formation energy", "method": {"name": "r²SCAN", "program": "dft", "known_error": "On alloys and other crystals with few anions or none in our tests, it missed measured formation enthalpies by 0.05 eV per atom and volumes by 1.5% on average. Its competing phases and elements may have used one too. Put on one zero, their energies agreed within 0.13 meV per atom in nine of ten, but about one magnetic run in fifty ended in another state."}, "notes": ["A learned potential took the relaxation's first steps, and DFT finished it. No distortion of lower symmetry was looked for, except any that an order of spins or orbitals brings, so the crystal may be unstable against one.", "The hull is built from a list of measured and predicted phases of these elements, in the same method. Most of those were relaxed by a learned potential and then loosely by DFT, which in a few left the potential's cell as it was.", "In our tests the cohesive energies of 22 transition metals missed by 0.4 eV per atom on average, and a compound carries its elements' errors in proportion.", "The states at the Fermi level are averaged over about 0.1 eV.", "A label such as Y1 counts that element's sites, in the structure's order.", "The formation energy is relative to hcp Y (ferromagnetic in r²SCAN, unlike the real metal; the moments lower that metal by about 40 meV per Y atom), hcp Ru and tetragonal In.", "Our list of phases has no other structure of this formula, so none was compared."], "caution": "Some of these results are doubtful; see the notes after them.", "values": {"formation_energy_eV_per_atom": -0.577, "energy_above_hull_meV_per_atom": 19, "cohesive_energy_eV_per_atom": 4.23, "band_gap_eV": 0.0, "states_at_fermi_level_per_eV_per_atom": 0.45, "unenhanced_sommerfeld_coefficient_mJ_per_K2_per_mol_of_atoms": 1.06, "density_g_per_cm3": 6.65, "volume_Å3_per_atom": 25.08, "magnetic_order": "antiferromagnetic", "kind_of_order_is_decided_in_this_method": true, "net_moment_μB_per_formula_unit": 0.0, "dimensions_of_bonding": 3, "is_polar": false, "nearest_neighbours_Å": {"Y–Ru": 2.96, "Y–In": 3.25}, "neighbours": {"Y1": "8 In at 3.28 Å and 4 Y at 3.50 Å [cuboctahedron]", "Y2": "8 In (4 at 3.25 and 4 at 3.28 Å) and 4 Y at 3.50 Å [cuboctahedron]", "Y3": "4 Ru at 2.96 Å, 5 Y (1 at 3.25 and 4 at 3.50 Å) and 4 In at 3.31 Å", "Ru": "8 Y at 2.96 Å [cube]", "In1": "8 Y at 3.28 Å and 4 In at 3.50 Å [cuboctahedron]", "In2": "8 Y (4 at 3.25 and 4 at 3.31 Å) and 4 In at 3.50 Å"}, "shortest_distances_of_other_pairs_Å": {"Ru–Ru": 3.5, "Ru–In": 3.82}, "lowest_mixture_of_other_formulas": [{"formula": "Y16Ru5In14", "space_group": "P2/m", "share_of_atoms": 0.7, "formation_energy_eV_per_atom": -0.598, "structure_is_by_analogy": true}, {"formula": "Y3In2", "space_group": "I4/mcm", "share_of_atoms": 0.3, "formation_energy_eV_per_atom": -0.592, "structure_is_by_analogy": true}], "energy_above_that_mixture_meV_per_atom": 19}, "structure": {"cell": {"a": 3.501, "c": 20.464}, "sites": [["Y", "1a", 0, 0, 0], ["Y", "2g", 0, 0, 0.21], ["Y", "2g", 0, 0, 0.4205], ["Ru", "1d", 0.5, 0.5, 0.5], ["In", "2h", 0.5, 0.5, 0.1048], ["In", "2h", 0.5, 0.5, 0.3131]], "relaxed_in": "r²SCAN", "before_relaxation": {"source": "a calculated one from the Alexandria database", "space_group": "P4/mmm", "cell": {"a": 3.496, "c": 20.653}, "sites": [["Y", "1a", 0, 0, 0], ["Y", "2g", 0, 0, 0.2095], ["Y", "2g", 0, 0, 0.4199], ["Ru", "1d", 0.5, 0.5, 0.5], ["In", "2h", 0.5, 0.5, 0.1047], ["In", "2h", 0.5, 0.5, 0.3127]]}}, "notes_on_the_results": {"notes": ["The relaxed crystal is itself among the listed phases, one from Alexandria.", "DFT often gives a metal weak moments that the real one lacks, so this one's may not be real."]}, "run_times": {"relaxation_and_ground_state": ["The learned potential PET-MAD, first guess at the structure, which DFT may not use (10 atoms): 12 s on 4 vCPUs (AMD EPYC).", "r²SCAN single point, 7 runs (10 atoms): from 13 s (196 k-points, light settings) to 35 s (196 k-points, spin-polarised, light settings) on 4 vCPUs (AMD EPYC), summing to 2.8 min.", "r²SCAN single point, 10 runs (spin-polarised): from 14 s (10 atoms, 392 k-points) to 41 s (20 atoms, 128 k-points, light settings) on 16 vCPUs, summing to 4.3 min.", "r²SCAN relaxation (10 atoms, 144 k-points, spin-polarised, 6 steps): 26 s on 16 vCPUs (AMD EPYC).", "r²SCAN single point, 3 runs (20 atoms, spin-polarised, light settings): from 45 s (100 k-points) to 51 s (98 k-points) on 16 vCPUs (AMD EPYC), summing to 2.4 min.", "r²SCAN single point with band energies (20 atoms, 196 k-points, bands at 76 k-points, spin-polarised): 59 s on 16 vCPUs (AMD EPYC).", "Together these used 2.4 vCPU-hours."]}}